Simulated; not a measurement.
{"formula": "TiPdAg2", "space_group": "P4mm", "property": "plasma frequency and Fermi velocity", "method": {"name": "r²SCAN", "program": "The DFT code and BoltzTraP2 26.3.1", "known_error": "In our tests on 28 metals, its plasma frequencies missed the measured ones by 13% in the median and were mostly too high, most of all in the magnets Fe and FeSn, at 1.7 and 2.6 times the measured."}, "notes": ["BoltzTraP2 interpolated the bands from 1020 irreducible k-points. The sums over the Fermi surface are at 300 K, without spin–orbit coupling. The plasma frequency is Drude's, unscreened. All electrons are taken to have one mean free path λ, which isn't calculated. Correlations that make electrons heavier are left out.", "These are the figures of the magnetic order that is given, and can change much with that order.", "The remaining notes are on the crystal's structure and ground state.", "r²SCAN can give a metal moments that are too large, or that the real one lacks, and can choose the wrong order."], "caution": "The crystal's structure or ground state is in some doubt; see the notes after the results.", "values": {"plasma_frequency_eV": 3.95, "rms_fermi_velocity_1e5_m_per_s": 4.04, "resistivity_times_mean_free_path_1e-16_ohm_m2": 14.2, "lowest_plasma_frequency_eV": 3.92, "highest_plasma_frequency_eV": 4.01, "resistivity_times_mean_free_path_along_best_axis_1e-16_ohm_m2": 13.3, "resistivity_times_mean_free_path_along_worst_axis_1e-16_ohm_m2": 16.6}, "structure": {"cell": {"a": 2.886, "c": 7.928}, "sites": [["Ti", "1a", 0, 0, 0], ["Pd", "1b", 0.5, 0.5, 0.2201], ["Ag", "1a", 0, 0, 0.4762], ["Ag", "1b", 0.5, 0.5, 0.7374]], "relaxed_in": "r²SCAN", "starting_structure": "a calculated one from the Alexandria database"}, "ground_state": {"method": "r²SCAN", "program": "dft", "energy_above_hull_meV_per_atom": 95, "magnetic_order": "antiferromagnetic", "kind_of_order_is_decided_in_this_method": false}, "notes_on_the_results": {"notes": ["The plasma frequency is 3.92 eV in the ab plane and 4.01 along c, with a root mean square of 3.95. On their own k-mesh, these sums have 0.61 states per eV and atom at the Fermi level.", "The resistivity times λ is 13.3 × 10⁻¹⁶ Ω m² in the ab plane and 16.6 along c, with a harmonic mean of 14.2.", "The remaining notes are on the crystal's structure and ground state.", "The magnetic order is undecided, since the lowest states are too close to rank with confidence."]}, "run_times": {"this_property": ["r²SCAN single point with band energies, 8 runs (8 atoms, 1,536 k-points, spin-polarised): from 15 s (bands at 70 k-points) to 1.8 min (bands at 510 k-points) on 16 vCPUs, summing to 10 min.", "BoltzTraP2, band interpolation and Boltzmann transport, 4 runs (8 atoms, 18 bands): from 11 s (70 irreducible k-points) to 25 s (1,020 irreducible k-points) on 4 vCPUs (AMD EPYC), summing to 64 s.", "Together these used 2.8 vCPU-hours."]}}